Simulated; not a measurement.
{"formula": "HfRu4Zn2Ge", "space_group": "P4/mmm", "property": "plasma frequency and Fermi velocity", "method": {"name": "r²SCAN", "program": "The DFT code and BoltzTraP2 26.3.1", "known_error": "In our tests on 28 metals, its plasma frequencies missed the measured ones by 13% in the median and were mostly too high, most of all in the magnets Fe and FeSn, at 1.7 and 2.6 times the measured."}, "notes": ["BoltzTraP2 interpolated the bands from 180 irreducible k-points. The sums over the Fermi surface are at 300 K, without spin–orbit coupling. The plasma frequency is Drude's, unscreened. All electrons are taken to have one mean free path λ, which isn't calculated. Correlations that make electrons heavier are left out.", "These are the figures of the magnetic order that is given, and can change much with that order."], "caution": "The crystal's structure or ground state is in some doubt; see the notes after the results.", "values": {"plasma_frequency_eV": 4.7, "rms_fermi_velocity_1e5_m_per_s": 4.12, "resistivity_times_mean_free_path_1e-16_ohm_m2": 9.82, "lowest_plasma_frequency_eV": 4.31, "highest_plasma_frequency_eV": 4.89, "resistivity_times_mean_free_path_along_best_axis_1e-16_ohm_m2": 9.23, "resistivity_times_mean_free_path_along_worst_axis_1e-16_ohm_m2": 11.2, "spin_polarisation_of_current_percent": 2}, "structure": {"cell": {"a": 4.309, "c": 6.139}, "sites": [["Hf", "1a", 0, 0, 0], ["Ru", "4i", 0, 0.5, 0.2689], ["Zn", "1b", 0, 0, 0.5], ["Zn", "1c", 0.5, 0.5, 0], ["Ge", "1d", 0.5, 0.5, 0.5]], "relaxed_in": "r²SCAN", "starting_structure": "a calculated one from the Open Quantum Materials Database"}, "ground_state": {"method": "r²SCAN", "program": "dft", "energy_above_hull_meV_per_atom": 89, "magnetic_order": "ferromagnetic", "kind_of_order_is_decided_in_this_method": false}, "notes_on_the_results": {"notes": ["The plasma frequency is 4.89 eV in the ab plane and 4.31 along c, with a root mean square of 4.70.", "The resistivity times λ is 9.23 × 10⁻¹⁶ Ω m² in the ab plane and 11.2 along c, with a harmonic mean of 9.82.", "The mean plasma frequency is 3.36 eV for the majority spin and 3.29 eV for the minority spin, which add in squares. In these sums the two spins have 0.24 and 0.47 states per eV and atom, with root-mean-square velocities of 5.02 and 3.56 × 10⁵ m/s. With one relaxation time, the current's spin polarisation is 2%, in favour of the majority spin.", "The remaining notes are on the crystal's structure and ground state.", "The magnetic order is undecided, since the lowest states are too close to rank with confidence. DFT often gives a metal weak moments that the real one lacks, so this one's may not be real."]}, "run_times": {"this_property": ["r²SCAN single point with band energies, 3 runs (8 atoms, 768 k-points, spin-polarised): from 13 s (bands at 75 k-points) to 18 s (bands at 180 k-points) on 16 vCPUs, summing to 45 s.", "BoltzTraP2, band interpolation and Boltzmann transport, 2 runs (8 atoms, 18 bands): 7 s (75 irreducible k-points) and 7 s (180 irreducible k-points) on 4 vCPUs (AMD EPYC).", "Together these used 13 vCPU-minutes."]}}